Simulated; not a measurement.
{"formula": "EuS", "space_group": "Fm-3m", "property": "sound speeds, the Debye temperature, and rough estimates of the thermal conductivity", "method": {"name": "Christoffel's equation for sound, starting from the crystal as relaxed in revPBE+D3", "program": "dft", "run_in": "revPBE+D3", "by_quantity": ["Debye temperature, longitudinal speed of sound, transverse speed of sound: revPBE+D3, from the elastic constants"], "in_general": "The elastic constants, from strained cells in the ground state's own method, give the speeds and the Debye temperature. Cahill's model gives the conductivity of a glass, and Slack's formula a rough one for the crystal, with no scattering calculated and the anharmonicity guessed from Poisson's ratio. In our test on 51 measured crystals, with r²SCAN's elastic constants, Slack's was typically off by a factor of 2.6, either way. The ground state's own program gives the stresses. Our own scripts fit the elastic constants to them, and apply the published formulas.", "caveats": ["The ground state's runs didn't search the filling of the open d or f shell, so a state of lower energy, perhaps with a gap, may have been missed."]}, "values": {"longitudinal_sound_speed_of_a_polycrystal_in_km/s": 4.19, "shear_sound_speed_of_a_polycrystal_in_km/s": 2.58, "Debye_mean_of_the_sound_speeds_in_km/s": 2.75, "highest_sound_speed_in_any_direction_in_km/s": 5.02, "lowest_sound_speed_in_any_direction_in_km/s": 2.06, "acoustic_impedance_of_a_polycrystal_in_MRayl": 27.0, "Debye_temperature_from_the_elastic_constants_in_K": 285, "least_lattice_thermal_conductivity_at_300_K_by_Cahill's_model_in_W/(m_K)": 0.6, "lattice_thermal_conductivity_at_300_K_by_Slack's_formula_in_W/(m_K)": null}, "structure": {"cell": {"a": 5.747}, "sites": [["Eu", "4a", 0, 0, 0], ["S", "4b", 0.5, 0.5, 0.5]], "relaxed_in": "revPBE+D3", "starting_structure": "a measured one from the Crystallography Open Database"}, "notes_on_the_results": {"notes": ["Sound, from the elastic constants by the DFT code's revPBE+D3: in a polycrystal 4.19 km/s lengthwise and 2.58 in shear, from a bulk modulus of 56.0 GPa, a shear modulus of 42.7 GPa and a density of 6.44 g/cm³. Its acoustic impedance is 27.0 MRayl.", "The three waves' speeds in km/s are 5.02, 2.06 and 2.06 along a. Over all directions they range from 2.06 to 5.02.", "Debye temperature: 285 K, from a mean speed of 2.75 km/s, which is over the single crystal's directions and weights the slowest waves most.", "Cahill's model gives 0.60 W/(m K) at 300 K for the conductivity that its lattice would have as a glass, which is roughly the least that it could have.", "In revPBE+D3 it is a metal, whose electrons carry and scatter heat, so Slack's estimate is left out."]}, "run_times": {"this_calculation": ["revPBE+D3 relaxation in a fixed cell for the elastic constants, 2 runs (2 atoms, 20×20×20 k-mesh, spin-polarised, 1 step): 64 to 65 s each on 16 vCPUs (Intel Xeon).", "revPBE+D3 relaxation in a fixed cell for the elastic constants (2 atoms, 20×20×20 k-mesh, spin-polarised, 1 step): 11 s on 4 vCPUs (Intel Xeon).", "Together these used 35 vCPU-minutes."]}}